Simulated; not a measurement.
{"formula": "CaF2", "space_group": "Fm-3m", "property": "the optical frequencies, with the atoms that move in each", "method": {"name": "lattice dynamics at Γ, starting from the crystal as relaxed in HSEsol", "program": "our DFT code", "run_in": "HSEsol", "as_run": ["Our DFT code calculated the vibrations at Γ by perturbation theory in HSEsol, for the relaxed crystal."], "in_general": "The harmonic frequencies at the zone centre of the primitive cell are calculated in the ground state's own method and magnetic order, for a metal or an insulator. They leave out the longitudinal shift, anharmonicity and the rest of the zone, so they can't show that a crystal is stable. Against 15 or more crystals' measurements, r²SCAN's and HSE06's highest frequency was typically 2 or 3% off, more if soft. Our DFT code gives the force constants, or VASP the forces on displaced atoms, from which our own scripts take them. The scripts impose the crystal's symmetry and the acoustic sum rule, and find the modes."}, "notes": ["Our DFT code calculated the vibrations at Γ by perturbation theory in HSEsol, for the relaxed crystal."], "values": {"lowest_optical_vibration_at_Γ_in_cm⁻¹": 263, "highest_vibration_at_Γ_without_the_longitudinal_shift_in_cm⁻¹": 329}, "structure": {"cell": {"a": 5.399}, "sites": [["Ca", "4a", 0, 0, 0], ["F", "8c", 0.25, 0.25, 0.25]], "relaxed_in": "HSEsol", "starting_structure": "a measured one from the Crystallography Open Database"}, "notes_on_the_results": {"notes": ["Optical vibrations at Γ in cm⁻¹, each with the element that has the largest share of its kinetic energy: 263 (×3, 51% F), 329 (×3, 100% F). In a polar crystal these are the transverse frequencies.", "Each element's frequency in cm⁻¹, if one of its atoms moved in every primitive cell, all in step, with the other atoms held, as a root mean square over sites and directions: Ca 183 and F 268. That leaves out the forces between an atom and its own copies, the nearest 3.8 Å away, so an atom that moved alone could be far faster. The root mean square of all the frequencies at Γ, with the three acoustic ones as zero, is 243 cm⁻¹."]}, "run_times": {"this_calculation": ["Our DFT code, HSEsol DFPT Γ-point phonons with their ground state (3 atoms, 6×6×6 k-mesh): 20 s on 16 vCPUs (Intel Xeon)."]}}